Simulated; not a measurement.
{"property": "XPS core-level shifts at a defect", "host": "β-Si₃N₄", "formula": "Si3N4", "space_group": "P6_3/m", "defect": "C on a site of Si next to O on a site of N", "symbol": "C_Si–O_N(-1)", "charge": -1, "series": ["Core-level shifts of O in β-Si₃N₄", "Core-level shifts of C in β-Si₃N₄", "Core-level shifts of the host's atoms around a guest on a site of Si next to O on a site of N in β-Si₃N₄"], "method": "Every value is calculated by DFT, and not measured, in the plane-wave PAW program VASP 6.6.1. The cell has 168 sites, on a lattice from r²SCAN in our DFT code, with one mean-value k-point, a cutoff of 410 eV and the PAW files C, N, O and Si_GW. The start is the lowest state of this charge in an earlier search of many sites, shapes and spins, in r²SCAN and HSE06. Its relaxation is in the meta-GGA r²SCAN, as a closed shell. That state's bonds, charges and core levels are used to choose at most three atoms, within 5.5 Å of the defect. On that structure, r²SCAN, the screened hybrid HSE06 and the GGA PBEsol give each one's binding energy as the difference of two total energies (ΔSCF), without and with a whole core hole. Its electron leaves the cell, the valence electrons relax, and the atoms and the other core electrons are held. The hole has no spin, and there is no spin–orbit coupling. Such an energy holds a constant of the PAW file, so only its shift is given, from a reference in the same supercell. Our own code aligns each cell with the perfect one by its far atoms' core levels, and takes out the potential of a charged defect's images, as Kumagai and Oba's point charges (Phys. Rev. B 89, 195205) in the crystal's calculated static permittivity. Bader charges are from critic2, with the smooth valence density summed in the whole density's basins, so they can differ from all-electron ones. The warm-ups start from neutral atoms' density, which in a charged cell draws a harmless warning from VASP's mixer (BRMIX).", "definitions": "A positive shift is to a higher binding energy. It's that between two peaks of one sample, with one Fermi level, in the limit of few defects. A defect that moves the Fermi level also moves all the peaks together, which isn't counted. A charged defect's own potential is counted, with no screening by free carriers or by a nearby defect of the other sign. The initial-state part is from the Kohn–Sham core level in the ground state, and the screening part is the rest, which is negative where the electrons screen the hole better than at the reference. The final state is the one that an SCF with a closed shell reached, and there are no satellites, widths or intensities. Few atoms lie beside a dilute defect, so a shift doesn't show that its peak could be seen. A small v is a vacancy.", "lab_check": "This method missed its lab check, whose mark was a mean miss of 25%. On 36 shifts of a host's atom with one or two known bonds changed, r²SCAN's mean miss was 0.63 eV, or 56% of the measured shifts' mean size (59% in HSE06 and 52% in PBEsol). Of the 34 that were measured at 0.3 eV or more, it gave 33 the right sign and 1 almost no shift, but it gave the smaller shift of Si–H in silicon the wrong sign. All are lines of O, C, Si, Ge or As, so no metal's line was checked, and none was measured at a lone defect in a bulk crystal. They are of the same bond at a surface, at an interface or in a film, where its strain, screening and charge differ. Our shift was too large in 13 of the 14 where our defect was charged (mostly O–H), and too small in 15 of the 22 where it was neutral. On 6 shifts between two forms of a guest, mostly in heavily doped or implanted samples, r²SCAN's mean miss was 2.55 eV (89%), with every sign right. Most of that miss is from two shifts in SiO₂ between forms of opposite charge, which it made about 2.5 times too large.", "known_error": "In our tests in r²SCAN, a cell about twice as large moved 35 shifts at 16 charged defects by a mean 0.02 eV (1.5% of their mean size) and at most 0.08, and 12 shifts at 6 neutral ones by a mean 0.04 eV (6%) and at most 0.15, at a deep defect in silicon. A cutoff of 600 eV with harder PAW files for the light elements moved 20 shifts by a mean 0.01 eV (0.7%). Like atoms' core levels in the perfect cells differ by up to 0.04 eV, and mostly by under 0.01, so a shift of under 0.1 eV means little. Searching 61 defects again, with three times the random moves, found a lower state at 7 of their 183 stable charges (4%).", "notes": ["In our tests on a few gas molecules, the frozen core of this PAW file for Si made Si 2p shifts about 10% larger than all-electron ΔSCF's in PySCF with bonds to F or Cl, and about 20% with bonds to O."], "lines": [{"line": "O 1s", "atom": "O1", "which": "the defect's own O", "neighbours_in_r²SCAN": "2 Si at 1.63 to 1.64 Å", "Bader_charge_in_r²SCAN_e": -1.63, "against": "the line of O_N(+1) in the same crystal", "shift_eV": {"r²SCAN": -2.53, "HSE06": -2.56, "PBEsol": -2.43}, "agreement_between_methods": "The three methods agree on the sign. They span 0.13 eV, or 5% of their mean size.", "parts_in_r²SCAN_eV": {"initial_state": -2.91, "screening": 0.38}, "alignment_and_images_included_in_r²SCAN_eV": -0.92, "reference_sites_in_r²SCAN": [{"neighbours": "3 Si at 1.80 Å", "Bader_charge_e": -1.69}]}, {"line": "C 1s", "atom": "C2", "which": "the defect's own C", "neighbours_in_r²SCAN": "3 N at 1.51 to 1.54 Å and 1 Si at 1.95 Å", "Bader_charge_in_r²SCAN_e": 0.45, "against": "the line of C_Si(0) in the same crystal", "shift_eV": {"r²SCAN": -4.03, "HSE06": -4.13, "PBEsol": -3.82}, "agreement_between_methods": "The three methods agree on the sign. They span 0.31 eV, or 8% of their mean size.", "parts_in_r²SCAN_eV": {"initial_state": -4.02, "screening": -0.01}, "alignment_and_images_included_in_r²SCAN_eV": -0.41, "reference_sites_in_r²SCAN": [{"neighbours": "4 N at 1.52 to 1.54 Å", "Bader_charge_e": 1.2}]}, {"line": "Si 2p", "atom": "Si6", "which": "the Si whose bonds the defect changes most, or one of several such, which is on or near a site of its own, 1.6 Å from the nearest part of the defect", "neighbours_in_r²SCAN": "1 O at 1.63 Å and 3 N at 1.72 to 1.73 Å", "Bader_charge_in_r²SCAN_e": 3.12, "against": "the line of Si in the perfect crystal", "shift_eV": {"r²SCAN": -0.21, "HSE06": -0.22, "PBEsol": -0.23}, "agreement_between_methods": "The three methods agree on the sign. They span 0.02 eV, or 9% of their mean size.", "parts_in_r²SCAN_eV": {"initial_state": -0.35, "screening": 0.14}, "alignment_and_images_included_in_r²SCAN_eV": -0.48, "reference_sites_in_r²SCAN": [{"neighbours": "4 N at 1.73 to 1.74 Å", "Bader_charge_e": 3.08}]}], "structure_in_r²SCAN": {"shape": "One O lies on a 3-fold site of N, with 2 Si at 1.63 to 1.64 Å. One C lies 0.90 Å from a 4-fold site of Si, with 3 N at 1.51 to 1.54 Å and 1 Si at 1.95 Å. Those two atoms are 2.92 Å apart. The site of N that holds O is of kind 1 of 2, which has 3 Si at 1.73 to 1.74 Å in the perfect crystal.", "largest_force_eV_per_Å": 0.02, "triplet_above_the_closed_shell_at_this_structure_and_k_point_eV": 3.49, "nearest_and_most_shifted_atoms": {"columns": "atom, x, y and z (Å from the defect's middle), Bader charge (e), and initial-state shift (eV; C 1s, N 1s, O 1s and Si 2p) from its own site in the perfect crystal, or for one of the defect's own atoms from its reference", "rows": ["O1 -0.675 0.398 1.234 -1.63 -2.91", "C2 0.675 -0.398 -1.234 +0.45 -4.02", "N3 -0.510 0.336 -1.812 -1.90 -0.68", "N4 1.755 0.413 -0.561 -1.90 +0.01", "N5 0.449 -1.767 -0.570 -1.91 -0.17", "Si6 0.242 -0.126 2.473 +3.12 -0.35", "Si7 -2.186 1.014 1.060 +3.12 -0.28", "Si8 0.400 -0.244 -3.157 +3.07 -1.26", "Si9 0.487 -2.834 -1.949 +3.07 -0.73", "Si10 3.207 -0.539 -0.490 +3.07 -0.47", "N11 -3.014 0.506 2.491 -2.32 -0.39", "N12 -1.958 2.722 1.003 -2.31 -0.35", "N13 0.442 -1.960 -3.424 -2.32 -0.96", "N14 1.933 0.533 -3.447 -2.31 -0.84", "N15 -0.574 0.301 3.943 -2.32 -0.45", "N16 0.417 -1.840 2.427 -2.31 -0.33", "Si17 -2.089 0.970 -1.818 +3.07 -0.62", "N18 -0.505 0.261 -4.741 -2.29 -0.91", "Si19 0.465 -2.866 -4.855 +3.09 -0.63"]}, "references": {"C_Si(0)": "One C lies on a 4-fold site of Si, with 4 N at 1.52 to 1.54 Å.", "O_N(+1)": "One O lies on a 3-fold site of N, with 3 Si at 1.80 Å. The site of N that holds O is of kind 2 of 2, which has 3 Si at 1.73 Å in the perfect crystal."}, "primitive_cell_Å": ["0.0000 0.0000 -2.9061", "3.8027 -6.5865 0.0000", "-7.6055 0.0000 0.0000"], "supercell_matrix": [[0, 2, 1], [0, 1, -1], [-4, -1, 0]], "nearest_image_Å": 13.2}, "run_times": ["r²SCAN relaxation in VASP, with core levels and a triplet's single point, 2 runs (168 atoms): 621 to 1,181 s each on 16 vCPUs (AMD EPYC).", "r²SCAN relaxation of the perfect cell in VASP, with core levels and Bader charges (168 atoms): 447 s on 16 vCPUs (AMD EPYC).", "r²SCAN relaxation in VASP, with core levels, a triplet's single point and Bader charges (168 atoms): 821 s on 16 vCPUs (AMD EPYC).", "r²SCAN single point in VASP, and its Bader charges in critic2, 4 runs (168 atoms): 211 to 279 s each on 16 vCPUs (AMD EPYC, Intel Xeon).", "r²SCAN single points without a core hole and with each, in VASP, from a semilocal warm-up, 5 runs (168 atoms): 317 to 1,858 s each on 16 vCPUs (AMD EPYC).", "HSE06 single point without a core hole, in VASP, from a semilocal warm-up, 4 runs (168 atoms): 684 to 839 s each on 16 vCPUs (AMD EPYC, Intel Xeon).", "HSE06 single point with a core hole, in VASP, from a semilocal warm-up, 8 runs (168 atoms): 588 to 1,153 s each on 16 vCPUs (AMD EPYC, Intel Xeon).", "PBEsol single points without a core hole and with each, in VASP, from a semilocal warm-up, 5 runs (168 atoms): 148 to 387 s each on 16 vCPUs (AMD EPYC, Intel Xeon).", "PBEsol single point without a core hole, in VASP, from a semilocal warm-up (168 atoms): 168 s on 16 vCPUs (AMD EPYC)."]}